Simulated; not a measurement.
{"conductor": "W (bcc)", "grain_boundary": "asymmetric 52.2° boundary (3 -4 0)/(2 -11 10) (Σ75)", "guest": "O", "series": ["One O atom in each repeat of the asymmetric 52.2° boundary (3 -4 0)/(2 -11 10) (Σ75) of W (bcc)"], "method_of_the_energies": "Plane-wave PAW DFT in our DFT code, at 0 K, without vibrations or spin–orbit coupling. The periodic cell has 294 atoms, and two boundaries about 16 Å apart, which an inversion makes alike. r²SCAN relaxed its atoms (to 0.015 eV/Å, on a coarser mesh, and without the program's test for saddles) and its third vector. The energies are single points on a mesh of 14 k-points in the whole zone, in a single layer along the normal, with a Gaussian smearing of 0.15 eV extrapolated to none, and with the search for lower electronic states on. Those in PBEsol and RPBE are on r²SCAN's structures, scaled evenly to each method's own bulk volume. The plane waves fade out smoothly around 540 eV in r²SCAN, 510 eV in PBEsol and 510 eV in RPBE. The segregation energy is the cost of moving the guest to the boundary from the perfect crystal, so a negative one favours the boundary. In the perfect crystal the guest has the lowest of 4 forms that r²SCAN relaxed, in holes that a learned potential proposed or in an atom's place. That cell is fixed, and has 144 sites and 64 k-points. Any of the host's atoms that are gained or lost count at the bulk's energy. The clean boundary has the same cutoffs and k-points.", "method_of_the_resistance": "Landauer transmission at zero bias between two semi-infinite perfect crystals, from plane-wave PAW DFT in our DFT code, in r²SCAN, PBEsol and LAK (the meta-GGA of Lebeda, Aschebrock and Kümmel), all on one structure. The junction's potential comes from a slab of 430 atoms, with about 15 Å or more of each crystal, k-points that span 38 Å or more, a Gaussian smearing of 0.1 eV and no search for lower electronic states. Each crystal's potential comes from a bulk run of its own. The plane waves fade out smoothly around 540 eV in r²SCAN, 510 eV in PBEsol and 570 eV in LAK. The conductance per area, G, is averaged over the electrons' energies at 300 K, with the atoms at rest, and is summed over 32 inequivalent k-points in r²SCAN, on a fixed mesh of 10×6. With G₁ and G₂ the perfect crystals' ballistic conductances, the specific resistance is 1/G − (1/G₁ + 1/G₂)/2, a formula that takes the arriving electrons' directions to be randomised. 1 fΩ m² is 10⁻¹⁵ Ω m². The junction is one boundary of the periodic cell, cut midway to the next on each side, and not relaxed again. The program's second, refined self-consistent run was left out.", "structure_found_by": "The clean boundary is the lowest that r²SCAN relaxed after a search on learned potentials. The learned potential PET-MAD relaxed one O atom in each of 248 of the boundary's holes, which gave 117 unlike sites that lie within 4 Å of its plane and beside a disturbed atom. This series takes that potential's three lowest, and others spread evenly over its ranks. This one was number 2 from the lowest, and r²SCAN relaxed it, with no annealing. The guests repeat with the cell.", "tests": "For three lone O and C atoms at such boundaries in Ru and Cu, finer meshes at the boundary changed the segregation energy by at most 0.025 eV (2.5%). A finer sum over k-points, with 15 Å of each crystal in place of 11, changed the added resistance by at most 3% of itself. Thicker grains weren't tested with a guest. Without one, grains about 1.7 times as thick changed the resistance by 7% in MoSi2, by 4% in Cu and by under 2% in seven other conductors. On 15 ordered grain boundaries in 11 conductors, 25 Å of each crystal in the slab changed the resistance by at most 0.5%. As a second code, SIESTA with TBtrans repeated 21 of our smaller general boundaries and faults in PBEsol, on the same structures and by the same formula. Of those, 9 had guests, and all were drawn at random. Our DFT code's whole resistance differed from SIESTA's by a median 0.9%, and by at most 19%.", "lab_check": "We found no usable measurement of what a known amount of an impurity adds to a boundary's resistance. On elemental metals' clean boundaries this method missed its lab check, as in earlier studies, since real polycrystals resisted up to several times as much. These energies haven't been compared with measurements.", "geometry": {"chosen": "At random, from the boundaries with unlike planes on the two sides that fit a small periodic cell, are turned by over 15° and lie over 10° from a symmetric one, leaving out those near Σ3 to Σ11. It stands for a general boundary, but isn't a draw from a real film's.", "lower grain": {"plane": "(3 -4 0)", "along_x": "[0 0 -1]"}, "upper grain": {"plane": "(2 -11 10)", "along_x": "[-1 -2 -2]"}, "disorientation_deg": 52.2, "that_smallest_equivalent_rotation's_axis_from_the_boundary's_normal_deg": 90, "sigma": 75, "largest_strain_of_either_grain_in_the_plane_percent": 0.0, "r²SCAN_lattice_constants_A": [3.169, 3.169, 3.169]}, "guests_per_nm2": 0.66, "segregation_energy_eV": {"r²SCAN": -3.32, "PBEsol": -3.15, "RPBE": -3.07}, "resistance": {"r²SCAN": {"specific_resistance_fOhm_m2": 1.64, "conductance_per_fOhm_m2": 0.3488, "perfect_crystal's_ballistic_conductance_per_fOhm_m2": {"lower grain": 0.812, "upper grain": 0.82}, "percent_of_channels_reflected": {"lower grain": 57.0, "upper grain": 57.4}, "percent_that_must_reflect_for_want_of_a_channel_at_the_same_wavevector_of_this_cell": {"lower grain": 9.0, "upper grain": 9.0}, "change_in_the_resistance_on_every_other_k_point_percent": 0.2}, "PBEsol": {"specific_resistance_fOhm_m2": 1.51, "conductance_per_fOhm_m2": 0.3807, "perfect_crystal's_ballistic_conductance_per_fOhm_m2": {"lower grain": 0.887, "upper grain": 0.899}, "percent_of_channels_reflected": {"lower grain": 57.1, "upper grain": 57.7}, "percent_that_must_reflect_for_want_of_a_channel_at_the_same_wavevector_of_this_cell": {"lower grain": 8.0, "upper grain": 9.0}, "change_in_the_resistance_on_every_other_k_point_percent": 0.7}, "LAK": {"specific_resistance_fOhm_m2": 1.96, "conductance_per_fOhm_m2": 0.2967, "perfect_crystal's_ballistic_conductance_per_fOhm_m2": {"lower grain": 0.711, "upper grain": 0.707}, "percent_of_channels_reflected": {"lower grain": 58.2, "upper grain": 58.0}, "percent_that_must_reflect_for_want_of_a_channel_at_the_same_wavevector_of_this_cell": {"lower grain": 9.0, "upper grain": 9.0}, "change_in_the_resistance_on_every_other_k_point_percent": -3.4}, "PBEsol+SOC": {"no_result": "It ran out of memory."}}, "its_range_across_methods_as_percent_of_their_mean": 26.6, "resistivity_that_one_such_boundary_across_a_line_every_10_nm_would_add_uOhm_cm": {"r²SCAN": 16.4, "PBEsol": 15.1, "LAK": 19.6}, "the_clean_boundary": {"r²SCAN_energy_J_m2": 2.64, "specific_resistance_fOhm_m2": {"r²SCAN": 1.63, "PBEsol": 1.48, "LAK": 2.01}}, "added_resistance": {"fOhm_m2": {"r²SCAN": 0.015, "PBEsol": 0.03, "LAK": -0.046}, "as_percent_of_the_clean": {"r²SCAN": 0.9, "PBEsol": 2.0, "LAK": -2.3}, "agreement": "The methods disagree on its sign.", "fOhm_m2_on_every_other_k_point": {"r²SCAN": 0.039, "PBEsol": 0.031, "LAK": -0.015}}, "the_boundary": {"about": "In r²SCAN, against the perfect crystal with as many atoms. An atom is disturbed if its dozen or so nearest neighbours lie, as a root mean square, over 0.27 Å from their places on either side. Those counts, the distances and the holes are of the host's atoms alone. A guest's neighbours reach to 1.25 times its shortest bond to another element, allowing for the atoms' sizes.", "guests": [{"height_over_the_boundary's_plane_A": -2.0, "neighbours_A": [["W", 2.06], ["W", 2.1], ["W", 2.15], ["W", 2.16], ["W", 2.4]], "Voronoi_volume_A3": 12.8, "Bader_charge_e": -1.28}], "the_guest_in_the_bulk": {"sort": "an added atom", "neighbours_A": [["W", 1.95], ["W", 1.95], ["W", 1.96], ["W", 1.96]], "Voronoi_volume_A3": 10.2, "Bader_charge_e": -1.31}, "farthest_that_a_host_atom_moved_A": 0.88, "with_the_guests": {"repeat's_area_A2": 150.6, "excess_volume_A3_per_A2": 0.31, "disturbed_atoms_per_nm2": 33.2, "thickness_of_their_layer_A": 7.4, "change_in_pairs_within_3.83_A_per_nm2": {"W–W": -13.9}, "shortest_distances_A": {"W–W": {"here": 2.44, "in_the_bulk": 2.74}}, "roomiest_hole's_distance_to_its_atoms_A": {"here": 2.27, "in_the_bulk": 1.77}}, "clean": {"repeat's_area_A2": 150.6, "excess_volume_A3_per_A2": 0.27, "disturbed_atoms_per_nm2": 31.2, "thickness_of_their_layer_A": 5.3, "change_in_pairs_within_3.83_A_per_nm2": {"W–W": -8.0}, "shortest_distances_A": {"W–W": {"here": 2.43, "in_the_bulk": 2.74}}, "roomiest_hole's_distance_to_its_atoms_A": {"here": 2.26, "in_the_bulk": 1.77}}}, "structure": {"repeat_in_the_plane_A": [[9.507, 0.0, 0.0], [-3.169, 15.8449, 0.0]], "lower_crystal": {"fills_the_heights_below_A": 0.0, "vectors_A": [[-3.169, 0.0, 0.0], [0.0, -15.8449, 0.0], [1.5845, -2.2183, 0.3169]], "atoms_A": [["W", 2.377, 9.032, -0.158]]}, "atoms_between_A": [["W", 3.972, 6.822, 0.155], ["W", 0.807, 6.816, 0.157], ["W", 7.144, 6.818, 0.157], ["W", 2.403, 4.599, 0.452], ["W", 5.576, 4.605, 0.455], ["W", -0.76, 4.597, 0.461], ["W", 3.986, 2.372, 0.747], ["W", 0.817, 2.368, 0.762], ["W", 7.159, 2.365, 0.762], ["W", 8.707, 0.154, 1.111], ["W", 2.384, 0.159, 1.111], ["W", 5.543, 0.157, 1.127], ["W", 0.757, 13.794, 1.444], ["W", -2.41, 13.796, 1.448], ["W", 3.929, 13.799, 1.458], ["W", -0.836, 11.568, 1.747], ["W", 5.505, 11.576, 1.759], ["W", 2.342, 11.562, 1.761], ["W", 7.107, 9.337, 2.056], ["W", 0.789, 9.329, 2.063], ["W", 3.954, 9.337, 2.072], ["W", -0.764, 7.123, 2.399], ["W", 5.572, 7.134, 2.401], ["W", 2.404, 7.122, 2.402], ["W", 4.015, 4.94, 2.655], ["W", 7.191, 4.935, 2.667], ["W", 0.846, 4.923, 2.667], ["W", 5.577, 2.707, 2.918], ["W", 2.419, 2.692, 2.93], ["W", 8.748, 2.684, 2.95], ["W", 0.758, 0.461, 3.332], ["W", 3.947, 0.462, 3.372], ["W", 7.061, 0.461, 3.376], ["W", -0.86, 14.123, 3.671], ["W", 2.273, 14.094, 3.674], ["W", 5.469, 14.133, 3.682], ["W", 0.712, 11.896, 3.93], ["W", 7.048, 11.913, 3.947], ["W", 3.888, 11.89, 3.96], ["W", -0.839, 9.631, 4.207], ["W", 2.399, 9.611, 4.277], ["W", 5.513, 9.648, 4.289], ["W", 7.203, 7.413, 4.668], ["W", 4.028, 7.421, 4.673], ["W", 0.862, 7.397, 4.69], ["W", 5.679, 5.249, 4.896], ["W", 2.502, 5.232, 4.909], ["W", -0.675, 5.214, 4.916], ["W", 4.102, 3.018, 5.025], ["W", 0.937, 2.999, 5.059], ["W", 7.221, 2.998, 5.066], ["O", 6.736, 0.693, 5.499], ["W", 2.332, 0.771, 5.58], ["W", 8.787, 0.799, 5.581], ["W", 3.696, 14.45, 5.996], ["W", -2.513, 14.497, 5.997], ["W", 0.607, 14.413, 6.042], ["W", 2.197, 12.172, 6.1], ["W", -0.978, 12.233, 6.12], ["W", 5.361, 12.294, 6.121], ["W", 0.669, 9.944, 6.221], ["W", 7.073, 9.93, 6.352], ["W", 3.975, 9.925, 6.526], ["W", 4.962, 0.946, 6.59], ["W", 5.742, 7.709, 7.033], ["W", -0.566, 7.724, 7.107], ["W", 4.241, 5.431, 7.142], ["W", -0.523, 3.012, 7.143], ["W", 2.572, 7.547, 7.156], ["W", 2.772, 3.061, 7.162], ["W", 1.046, 5.302, 7.176], ["W", 7.438, 5.543, 7.217], ["W", 5.917, 3.343, 7.266], ["W", 1.897, 9.976, 8.323], ["W", -0.854, 10.6, 8.351], ["W", 3.428, 12.232, 8.391], ["W", 6.015, 11.314, 8.394], ["W", 4.955, 14.411, 8.428], ["W", 0.716, 12.839, 8.432], ["W", -1.934, 13.55, 8.448], ["W", 2.744, 0.023, 8.581], ["W", 2.254, 15.095, 8.598], ["W", 0.085, 0.795, 8.715], ["W", 6.939, 1.482, 8.994], ["W", 4.23, 2.165, 9.199], ["W", 1.47, 3.035, 9.344], ["W", 8.351, 3.854, 9.427], ["W", 3.042, 5.234, 9.501], ["W", 5.708, 4.528, 9.537], ["W", 0.431, 6.051, 9.623], ["W", 4.714, 7.437, 9.657], ["W", 7.304, 6.757, 9.662], ["W", 2.149, 8.109, 10.063], ["W", -0.444, 8.852, 10.161], ["W", 6.423, 9.561, 10.212], ["W", 3.835, 10.363, 10.355], ["W", 1.175, 11.158, 10.538], ["W", -1.463, 11.872, 10.594], ["W", 5.405, 12.625, 10.634], ["W", 2.757, 13.384, 10.727], ["W", 0.093, 14.109, 10.777], ["W", -2.551, 14.842, 10.834], ["W", 4.32, 15.576, 10.963], ["W", 4.812, 0.439, 11.097], ["W", 2.145, 1.179, 11.213], ["W", 9.007, 1.926, 11.327], ["W", 6.35, 2.662, 11.449], ["W", 3.686, 3.408, 11.573], ["W", 1.037, 4.169, 11.689], ["W", 7.901, 4.913, 11.784], ["W", 5.259, 5.653, 11.862], ["W", 2.639, 6.361, 11.988], ["W", 0.002, 7.1, 12.121], ["W", 6.882, 7.836, 12.185], ["W", 4.265, 8.576, 12.3], ["W", 1.639, 9.324, 12.455], ["W", -1.001, 10.069, 12.549], ["W", 5.888, 10.807, 12.634], ["W", 3.265, 11.562, 12.742], ["W", 0.61, 12.316, 12.856], ["W", -2.035, 13.057, 12.932], ["W", 4.837, 13.79, 13.024], ["W", 2.183, 14.522, 13.135], ["W", -0.469, 15.261, 13.22], ["W", 0.054, 0.148, 13.326], ["W", 6.911, 0.879, 13.437], ["W", 4.26, 1.621, 13.556], ["W", 1.606, 2.354, 13.665], ["W", 8.464, 3.093, 13.772], ["W", 5.821, 3.835, 13.88], ["W", 3.18, 4.573, 13.991], ["W", 0.538, 5.312, 14.102], ["W", 7.401, 6.053, 14.208], ["W", 4.77, 6.794, 14.303], ["W", 2.143, 7.534, 14.425], ["W", -0.494, 8.271, 14.527], ["W", 6.377, 9.017, 14.626], ["W", 3.754, 9.763, 14.734], ["W", 1.117, 10.509, 14.846], ["W", -1.524, 11.25, 14.946], ["W", 5.348, 11.992, 15.048], ["W", 2.711, 12.733, 15.155], ["W", 0.065, 13.474, 15.26], ["W", -2.577, 14.212, 15.358], ["W", 4.285, 14.945, 15.466], ["W", 1.636, 15.68, 15.571], ["W", 2.159, 0.572, 15.68]], "upper_crystal": {"fills_the_heights_above_A": 15.732, "vectors_A": [[-9.507, 0.0, 0.0], [3.169, -15.8449, 0.0], [-2.6408, 0.7394, 0.1056]], "atoms_A": [["W", 9.02, 1.309, 15.785]]}}, "run_times": ["relaxations of the guest in the boundary's holes, on the learned potential PET-MAD (294 atoms): 1,053 s on 32 vCPUs (AMD EPYC).", "r²SCAN relaxation of the boundary with its guest, in our DFT code (294 atoms): 523 s on 32 vCPUs (Intel Xeon).", "r²SCAN single points of the grains' perfect crystals, in our DFT code (1 atoms): 8 s on 16 vCPUs (AMD EPYC).", "r²SCAN relaxation of the clean boundary, in our DFT code (292 atoms): 333 s on 32 vCPUs (Intel Xeon).", "relaxations of the guest in the perfect crystal's holes, on the learned potential PET-MAD (145 atoms): 71 s on 32 vCPUs (AMD EPYC).", "r²SCAN relaxation of the guest in the perfect crystal, in our DFT code, 4 runs (144 to 145 atoms): 389 to 1,197 s each on 16 vCPUs (AMD EPYC, AMD EPYC 9755, Intel Xeon 6975P-C).", "r²SCAN single point of the perfect supercell, in our DFT code (144 atoms): 247 s on 16 vCPUs (Intel Xeon).", "r²SCAN single point of the guest in the perfect crystal, in our DFT code (145 atoms): 95 s on one H100.", "r²SCAN single point of the perfect supercell, in our DFT code (144 atoms): 69 s on one H100.", "PBEsol relaxation of the bulk, in our DFT code (1 atoms): 9 s on one H200.", "PBEsol single point of the guest in the perfect crystal, in our DFT code (145 atoms): 57 s on one H100.", "PBEsol single point of the perfect supercell, in our DFT code (144 atoms): 40 s on one H100.", "RPBE relaxation of the bulk, in our DFT code (1 atoms): 7 s on one H200.", "RPBE single point of the guest in the perfect crystal, in our DFT code (145 atoms): 58 s on one H100.", "RPBE single point of the perfect supercell, in our DFT code (144 atoms): 38 s on one H100.", "r²SCAN single point of the bicrystal with its guests, in our DFT code (294 atoms): 166 s on one H100.", "r²SCAN single points of the grains' perfect crystals, in our DFT code (1 atoms): 14 s on one H100.", "PBEsol single point of the bicrystal with its guests, in our DFT code (294 atoms): 92 s on one H100.", "PBEsol single points of the grains' perfect crystals, in our DFT code (1 atoms): 24 s on one H100.", "RPBE single point of the bicrystal with its guests, in our DFT code (294 atoms): 97 s on one H100.", "RPBE single points of the grains' perfect crystals, in our DFT code (1 atoms): 13 s on one H100.", "r²SCAN single point of the bicrystal, in our DFT code (292 atoms): 171 s on one H100.", "PBEsol single point of the bicrystal, in our DFT code (292 atoms): 103 s on one H100.", "RPBE single point of the bicrystal, in our DFT code (292 atoms): 94 s on one H100.", "r²SCAN transmission in our DFT code, 2 runs (429 to 430 atoms): 804 to 857 s each on one H100.", "PBEsol transmission in our DFT code, 2 runs (429 to 430 atoms): 771 to 792 s each on one H100.", "LAK transmission in our DFT code, 2 runs (429 to 430 atoms): 901 to 926 s each on one H100.", "transmission in our DFT code, with no result as it ran out of memory, 4 runs: 33 to 42 s each on one H100.", "PBEsol+SOC transmission in our DFT code, in which at least one calculation stopped for want of memory, 4 runs: 847 to 2,347 s each on 32 vCPUs (AMD EPYC, Intel Xeon).", "r²SCAN relaxation of the boundary with its guests taken out again, in our DFT code (292 atoms): 31 s on one H100."]}